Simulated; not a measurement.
{"formula": "SrPbO3", "space_group": "Pnma", "property": "an insulator's quasiparticle gap, with spin–orbit coupling", "method": {"name": "G₀W₀ with spin–orbit coupling, starting from the crystal as relaxed in r²SCAN", "program": "dft", "run_in": "G₀W₀ with spin–orbit coupling", "as_run": ["G₀W₀ from r²SCAN, by the DFT code, on the structure that r²SCAN relaxed in the DFT code, with the screening's full dependence on frequency and without phonons. Each band edge is then moved as spin–orbit coupling moves it in r²SCAN."], "by_quantity": ["band gap, least direct gap: G₀W₀ from r²SCAN, plus r²SCAN's shift by spin–orbit coupling"], "in_general": "One step of many-body perturbation theory corrects the band edges, usually r²SCAN's. With elements beyond Ni, each then moves as spin–orbit coupling moves it in r²SCAN. Excitons and phonons are left out. On 23 heavy-atom crystals it missed measured gaps by 0.2 eV on average and 0.9 at worst, mostly too wide. Beyond those, CsF's was 0.8 too narrow. Copper's filled d levels make gaps about 1 eV too narrow, probably partly because our basis is incomplete. The DFT code calculates the quasiparticle levels, and r²SCAN's with and without the coupling. Our own scripts extrapolate the first in plane waves and k-points, interpolate them onto the crystal's denser bands, and add the coupling's effect.", "caveats": ["No parameter was fitted to measurement, but r²SCAN is G₀W₀'s usual start here because it came nearest to measured gaps in tests, which may have included this crystal."]}, "notes": ["G₀W₀ from r²SCAN, by the DFT code, on the structure that r²SCAN relaxed in the DFT code, with the screening's full dependence on frequency and without phonons. Each band edge is then moved as spin–orbit coupling moves it in r²SCAN."], "structure": {"cell": {"a": 6.013, "b": 8.355, "c": 5.876}, "sites": [["Sr", "4c", 0.0491, 0.25, 0.4875], ["Pb", "4a", 0, 0, 0], ["O", "4c", 0.4639, 0.25, 0.597], ["O", "8d", 0.2045, 0.5511, 0.7016]], "relaxed_in": "r²SCAN", "starting_structure": "a measured one from the Crystallography Open Database"}, "values": {"band_gap_by_G₀W₀_plus_r²SCAN's_shift_by_spin–orbit_coupling_in_eV": 1.56, "least_direct_gap_by_G₀W₀_plus_r²SCAN's_shift_by_spin–orbit_coupling_in_eV": 1.56, "excess_of_the_least_direct_gap_over_the_band_gap_by_G₀W₀_plus_r²SCAN's_shift_by_spin–orbit_coupling_in_eV": 0}, "notes_on_the_results": {"notes": ["Band gap in G₀W₀, with spin–orbit coupling: 1.56 eV, direct, at Γ. Other k-points, in another valley or along a flat band, lie so near an edge in energy that whether the gap is direct is too close to tell. Taken at face value, the valence band is 0.04 eV lower at the zone-boundary point k = (0, 0.5, 0) than at Γ. Here k is in the reciprocal axes of the conventional cell. Without the coupling the band gap is 1.57 eV. The steps and the error that follow are of that gap.", "In r²SCAN, G₀W₀'s two edge states lie 1.00 eV apart. With bare exact exchange in place of r²SCAN's exchange and correlation they would lie 5.4 eV apart, so screening takes back 3.8 eV. The quasiparticles' weights Z are 0.72 at the top and 0.75 at the bottom.", "Convergence: 54 k-points, with the screening and the empty bands cut off at 100 eV, give an unconverged 1.51 eV. Extrapolating the mesh, from 27 and 54 points, changes that by −0.01 eV. Extrapolating the basis, by runs with harder PAW files and cutoffs of up to 260 eV on a coarser mesh, and by a remainder that is fitted to higher cutoffs in small cells, changes it by +0.07 eV. The numerical error is about ±0.05 eV, mostly from the basis."], "on_the_method": {"caveats": ["The numerical error is about ±0.05 eV, mostly from the basis."], "uncertainty_of_the_calculation": {"band gap": "0.05 eV"}}}, "run_times": {"this_calculation": ["G₀W₀@r²SCAN quasiparticle energies with their ground state, 2 runs (20 atoms): 26 s (3×3×3 k-mesh, 754 bands, 100 eV screening cutoff) and 1.9 min (2 k-points, 2,910 bands, 260 eV screening cutoff) on 16 vCPUs.", "G₀W₀@r²SCAN quasiparticle energies with their ground state (20 atoms, 54 k-points, 754 bands, 100 eV screening cutoff): 39 s on 60 vCPUs (AMD EPYC).", "G₀W₀@r²SCAN quasiparticle energies with their ground state, 3 runs (20 atoms, 2 k-points): from 13 s (754 bands, 100 eV screening cutoff) to 50 s (1,521 bands, 165 eV screening cutoff) on 4 vCPUs (Intel Xeon), summing to 89 s.", "r²SCAN single point with band energies (20 atoms, 36 k-points, bands at 14 k-points): 15 s on 4 vCPUs (Intel Xeon).", "r²SCAN+SOC single point with band energies (20 atoms, 36 k-points, with a search for the band edges over many further k-points): 23 s on 16 vCPUs (AMD EPYC).", "Together these used 89 vCPU-minutes."]}}